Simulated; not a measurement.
{"formula": "Ba5SrS6", "space_group": "C2/m", "property": "lattice thermal conductivity", "of": {"temperature_K": 600}, "method": {"name": "the phonons' Boltzmann equation with three-phonon, four-phonon and isotope scattering, and wave-like tunnelling between branches, on forces from r²SCAN+rVV10", "program": "The DFT code, phono3py 4.13 and FourPhonon 1.3, with our own scripts for the force constants", "known_error": "In our test of r²SCAN near 300 K on 7 crystals with such strongly damped phonons, it was typically a factor of 1.4 from the measured value, and mostly too low."}, "notes": ["Ba and Sr are ordered here on sites with like surroundings, over which a real sample may mix them at random. The conductivity is the ordered model's. Scattering by disorder is left out, so the disordered alloy's may be several times lower, above all where it mixes unlike masses.", "The conductivity is a mean over directions, for the perfect lattice as it is at 0 K, whether or not that survives to this temperature.", "The force constants were fitted to the forces in 118 randomly displaced supercells, with Born charges found by perturbation theory with r²SCAN.", "The strongest bonds set the cubic forces' share, which says little of a loosely held atom.", "The carriers' medians are weighted by the heat that each mode carries, and that of the free path needn't be the product of the other two. These medians follow whichever modes still carry the heat, so more scattering can raise them.", "Branches are counted from the lowest at each wavevector.", "The phonons' mesh has 810 wavevectors, and a listed mode's share of the heat is that of all its equivalent wavevectors together. The modes nearest Γ also stand for the longer waves that the mesh misses, so their shares, and those of the lowest frequencies, depend on the mesh.", "Tunnelling between branches is in the conductivity, and is left out of the shares of the heat and of the medians.", "This cell is nearly made up of copies of a smaller one, whose branches it folds together, so tunnelling's share isn't settled. In our test, on structures that a learned potential relaxed and with its forces, practically pure MgO, Si and AlN in cells of 16 to 64 atoms got 11 to 25% less conductivity than in their own cells, and up to 22% of it counted as tunnelling, against under 1%.", "An element's sites are numbered in the order in which the structure lists them.", "Wavevectors q are in the reciprocal axes of the conventional cell. After ≡ comes the shortest equivalent one.", "The remaining notes are on the crystal's structure and ground state.", "The gap in r²SCAN+rVV10 is typically 20 to 30% too narrow, by our tests."], "caution": "Some of these results are doubtful; see the notes after them.", "structure": {"cell": {"a": 7.757, "b": 13.432, "c": 7.753, "beta": 109.51}, "sites": [["Ba", "2a", 0, 0, 0], ["Ba", "4g", 0, 0.3328, 0], ["Ba", "4h", 0, 0.1666, 0.5], ["Sr", "2d", 0, 0.5, 0.5], ["S", "4i", 0.2572, 0, 0.7452], ["S", "8j", 0.2439, 0.3378, 0.7451]], "relaxed_in": "r²SCAN+rVV10", "starting_structure": "a calculated one from the Alexandria database"}, "values": {"conductivity_W_per_m_K": 2.4, "conductivity_by_axis_W_per_m_K": {"a": 2.4, "b": 2.3, "c": 2.4}, "isotopically_pure_conductivity_W_per_m_K": 2.4, "conductivity_in_100_nm_grains_W_per_m_K": 1.6, "conductivity_by_axis_within_one_100_nm_grain_W_per_m_K": {"a": 1.6, "b": 1.5, "c": 1.6}, "frequency_below_which_heat_is_carried_in_100_nm_grains_cm-1": {"50%": 48, "90%": 105}, "percent_of_heat_by_the_lowest_three_branches_in_100_nm_grains": 72, "lattice_thermal_diffusivity_mm2_per_s": 1.8, "isochoric_heat_capacity_MJ_per_m3_K": 1.29, "heat_carriers": {"median_free_path_nm": 42, "median_speed_km_per_s": 2.1, "median_lifetime_ps": 17, "percent_of_heat_capacity_that_carries_half_the_heat": 0.73}, "frequency_below_which_heat_is_carried_cm-1": {"50%": 35, "90%": 86}, "percent_of_heat_by_frequency_cm-1": {"0 to 20": 19, "20 to 40": 37, "40 to 60": 22, "60 to 80": 11, "80 to 100": 5, "100 to 120": 3, "over 120": 4}, "percent_of_heat_by_branch": {"1": 41, "2": 19, "3": 22, "4": 2, "5": 2, "6": 1, "7 to 36": 13}, "modes_that_carry_the_most_heat": [{"branch": 1, "at": "q = (0, 1/5, 0)", "equivalent_wavevectors": 2, "frequency_cm-1": 11, "speed_km_per_s": 2.1, "lifetime_ps": 340, "percent_of_heat": 3.6}, {"branch": 3, "at": "q = (0, 0, 1/9)", "equivalent_wavevectors": 2, "frequency_cm-1": 21, "speed_km_per_s": 4.2, "lifetime_ps": 94, "percent_of_heat": 3.6}, {"branch": 3, "at": "q = (1/9, 0, 0)", "equivalent_wavevectors": 2, "frequency_cm-1": 21, "speed_km_per_s": 4.1, "lifetime_ps": 91, "percent_of_heat": 3.5}, {"branch": 1, "at": "q = (0, 1/5, 1/9)", "equivalent_wavevectors": 4, "frequency_cm-1": 15, "speed_km_per_s": 2.2, "lifetime_ps": 150, "percent_of_heat": 2.8}, {"branch": 2, "at": "q = (1/9, 0, −1/9)", "equivalent_wavevectors": 2, "frequency_cm-1": 12, "speed_km_per_s": 2.1, "lifetime_ps": 260, "percent_of_heat": 2.7}, {"branch": 1, "at": "q = (1/9, 1/5, 0)", "equivalent_wavevectors": 4, "frequency_cm-1": 15, "speed_km_per_s": 2.2, "lifetime_ps": 140, "percent_of_heat": 2.6}, {"branch": 1, "at": "q = (1/9, 0, −1/9)", "equivalent_wavevectors": 2, "frequency_cm-1": 12, "speed_km_per_s": 2.1, "lifetime_ps": 250, "percent_of_heat": 2.5}, {"branch": 3, "at": "q = (0, 1/5, 0)", "equivalent_wavevectors": 2, "frequency_cm-1": 22, "speed_km_per_s": 4.3, "lifetime_ps": 41, "percent_of_heat": 1.8}], "heat_capacity_weighted_anharmonic_linewidth_percent_of_frequency": 5.5, "that_linewidth_without_four_phonon_scattering_percent": 3.5, "cubic_forces_at_classical_thermal_displacements_percent_of_harmonic": 27, "four_phonon_percent_of_heat_carrying_phonons_scattering": 11, "tunnelling_percent_of_conductivity": null}, "ground_state": {"method": "r²SCAN+rVV10", "program": "dft", "energy_above_hull_meV_per_atom": 10, "magnetic_order": "none"}, "notes_on_the_results": {"notes": ["The conductivity would be 12% higher without four-phonon scattering, and unchanged in the relaxation-time approximation.", "Our own correction for the longest sound waves, which phono3py's mesh samples poorly, gives 12% of the conductivity.", "The grains' walls are taken to scatter every phonon. The conductivity in grains includes 0.24 W/(m K) of tunnelling, which was calculated again with the walls' scattering added to the modes' widths. The values by axis within one grain include tunnelling.", "Tunnelling isn't calculated again for the mean values without four-phonon scattering and with one isotope of each element, but is held at 0.24 W/(m K).", "By the fitted force constants, the lowest optical mode at Γ is 77 cm⁻¹, with 92% of its kinetic energy on Ba (44% on Ba1 and 27% on Ba3); and the lowest mode of the waves that double the cell, at the zone-boundary point q = (1, 0, 0) ≡ (0, 1, 0), is 50 cm⁻¹, with 86% of its kinetic energy on Ba (44% on Ba3 and 42% on Ba2) and 14% on S (14% on S2). A mode can be low because its atoms are heavy, so these shares needn't show which atom is held most loosely.", "At 600 K its phonons are strongly damped. Heat then also shifts their frequencies, which is left out, and can change the value by a third or more.", "A separate calculation of its harmonic spectrum, by frozen waves, found no imaginary mode at its own wavevectors."]}, "run_times": {"this_property": ["Drawing of randomly displaced supercells: 1 s on 4 vCPUs (AMD EPYC).", "r²SCAN+rVV10 single point, 122 runs: from 7 s (36 atoms, 2×2×2 k-mesh) to 30 s (60 atoms, 12 k-points) on 16 vCPUs (AMD EPYC), summing to 28 min.", "r²SCAN DFPT permittivity and Born charges with their ground state (12 atoms, 36 k-points, further k-points of its own for the field's response): 22 s on 16 vCPUs (AMD EPYC).", "phono3py and FourPhonon, phonon Boltzmann transport with three-phonon scattering and randomly sampled four-phonon processes, after a fit of force constants to given forces (12 atoms, 810 three-phonon q-points): 13 min on 16 vCPUs (AMD EPYC).", "Together these used 11 vCPU-hours."]}}